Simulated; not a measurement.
{"formula": "Ba3W2O9", "space_group": "R-3c", "property": "point defect", "of": {"defect": "Cl on O's site", "site": ["O", "18e", 0.8549, 0, 0.25]}, "method": {"name": "r²SCAN supercell at one k-point, searched from several starting structures in PBEsol, relaxed in VASP, given its energies by single points in our DFT code, corrected for its size, and set against HSE06's band edges", "program": "VASP 6.6.1 for the supercells' structures, with our DFT code for their energies, our DFT code for the band edges and the permittivity, and pydefect 0.10.1 for the correction", "known_error": "Twenty donors' levels were 0.15 eV from measured ones on average, but the seven deeper than 0.1 eV were 0.4 off and the worst 1.4; formation energies were 0.5 eV off for Schottky and Frenkel pairs, nearly all in halides, and a like calculation of neutral oxygen vacancies was 0.8 eV off. All those tests but the oxygen vacancies' had VASP's energies for the supercells, and not our DFT code's. The cells weren't relaxed again in our DFT code, which would usually change the energies only slightly."}, "notes": ["Only the nearest neighbours are listed, so longer bonds may be left out. In such a compound of W, HSE06's gap may be too wide as well as too narrow, and the levels' depths err with it. The edges' error also passes into the formation energies of charged states, and of those with a shallow or localised carrier.", "The remaining notes are on the crystal's structure and ground state.", "In a wide-gap oxide of Ti, V, Nb, Ta, Mo or W, the gap in r²SCAN is typically 0 to 15% below the measured edge of absorption, by our tests."], "caution": "Some of these results are doubtful; see the notes after them.", "structure": {"cell": {"a": 10.158, "c": 13.996}, "sites": [["Ba", "18e", 0.3291, 0, 0.25], ["W", "12c", 0, 0, 0.145], ["O", "18e", 0.8549, 0, 0.25], ["O", "36f", -0.0014, 0.1604, 0.0897]], "relaxed_in": "r²SCAN", "starting_structure": "a measured one from the Crystallography Open Database"}, "values": {"host_band_gap_eV": 5.01, "stable_charges": [1, 0], "further_charges_may_be_stable": true, "transition_levels": [{"charges": "+1/0", "above_valence_band_eV": 3.95, "below_conduction_band_eV": 1.06, "kind": "electron localised at the defect"}], "formation_energy_with_fermi_level_at_valence_band_top_eV": {"+1": -1.4, "0": 2.54}, "formation_energy_with_fermi_level_in_mid_gap_eV": 1.1, "growth_for_these_energies": {"favours_the_defect": "most", "chemical_potentials_from_elements_at_0_K_eV": {"Cl": -3.15, "O": -3.63}, "in_equilibrium_with": ["elemental W", "solid BaWO₄ from the Materials Project", "solid Ba₃WO₅Cl₂ from the Materials Project"]}, "unpaired_electrons": {"+1": 0, "0": 1}}, "ground_state": {"method": "r²SCAN", "program": "our DFT code", "energy_above_hull_meV_per_atom": 0, "magnetic_order": "none"}, "notes_on_the_results": {"notes": ["Charges from +1 to −3 were calculated, in a supercell of 56 atoms whose images lie 10.2 Å apart. There, at one mean-value k-point, away from Γ, VASP relaxed 16 defect structures with PBEsol, and then, with r²SCAN, the best at each charge that the defect held. A relaxation stops, often at its first step in the second functional, once it is predicted to gain under 4 meV more in the first or 8 meV in the second, and that gain is counted. One that runs out of steps may have up to 50 meV left. The size correction (after Kumagai and Oba) uses a static permittivity of 17.2 to 18.2 by axis. Of two sites it is on the one that is lowest at a charge of +1, by 0.13 eV in PBEsol. Its other charges were started only there, and on another site its levels may differ.", "Aligned by the mean electrostatic potential, HSE06's valence-band top lies 0.76 eV below r²SCAN's, and its conduction-band bottom 0.43 eV above r²SCAN's, whose gap is 3.82 eV with the supercell's settings. These values leave out spin–orbit coupling, which narrows the ground state's gap by 0.05 eV. Unless it is said below, a deep level stays put while those edges move, so its depth changes by that edge's shift.", "The formation energies and levels are from single points in our DFT code with r²SCAN, at the same k-point, on the structures that VASP relaxed: the perfect cell's and the defect's at charges of +1, 0, −1, −2 and −3, and also as the trapped electron distorts it. The elements' energies are our DFT code's too, as the chemical potentials are. The structures, the spins, the orbitals that decide which states count and the relaxation that follows a capture are VASP's. So are r²SCAN's own gap and band edges above, and the energy by which the perfect crystal traps a carrier, which therefore compares only roughly with the energies here.", "At the level (+1/0) the electron is localised on a single W (one with 1 Cl and 5 O neighbours). Its energy is taken from the orbital that it fills, in the distorted cell with that orbital empty, since r²SCAN would spread it out, and moves with the conduction-band bottom from r²SCAN to HSE06.", "At a charge of +1, it has 2 W at 2.64 Å, 8 O at 2.80 to 2.95 Å and 4 Ba at 2.97 to 3.06 Å, where O had 2 W at 2.08 Å, 6 O at 2.55 to 2.74 Å and 4 Ba at 2.90 to 3.03 Å, and lies 0.5 Å off the site. At a charge of −3, it has 2 W at 2.65 Å, 8 O at 2.81 to 2.96 Å and 4 Ba at 2.99 to 3.16 Å, where O had 2 W at 2.08 Å, 6 O at 2.55 to 2.74 Å and 4 Ba at 2.90 to 3.03 Å, and lies 0.5 Å off the site. At a charge of 0 the defect has the localised electron. 69% of its orbital is on one W, with 11% on one O nearby. The W's 5 bonds to O, of 1.78 to 2.04 Å, lengthen by between 0.03 and 0.09 Å, and its bond to Cl, of 2.63 Å, shortens by 0.05 Å.", "A charge more negative than −1 would be unusual for this defect, and isn't counted. Its last electrons may be trapped on the host's atoms beside it. By this method an electron also traps itself in the perfect crystal, by 0.74 eV, so no more than the rest of its depth binds it to the defect. Whether a charge more negative than 0 is stable isn't known, since that turns on an energy that this method can't give.", "Cl₂ and O₂ are taken as no richer than at 1000 K and 1 bar, and all else is at 0 K. With the Fermi level less than 1.40 eV above the valence-band top its energy is below zero, so it would form until it had pushed the Fermi level back.", "At one or more charges, the potentials at the distant atoms, on which the correction for the supercell's size is aligned, disagree among themselves. So that correction is unusually uncertain there, and the values that it's likeliest to spoil aren't given."]}, "run_times": {"this_property": ["Our DFT code, HSE06 single point with band energies (28 atoms, 3×3×3 k-mesh, bands at 2 k-points): 1.7 min on 16 vCPUs (AMD EPYC).", "Our DFT code, r²SCAN single point with band energies, 2 runs (28 atoms, 54 k-points): 16 s (bands at 4 k-points) and 33 s (bands at 12 k-points) on 4 vCPUs.", "Our DFT code, r²SCAN DFPT Γ-point phonons, permittivity and Born charges with their ground state (28 atoms, 3×3×3 k-mesh, further k-points of its own for the field's response): 56 s on 16 vCPUs (AMD EPYC).", "pydefect, finite-size charge corrections, 23 runs: 2 to 4 s each on 4 vCPUs (AMD EPYC), summing to 52 s.", "Our DFT code, r²SCAN single point, 7 runs (56 atoms, 1 k-point): from 19 s (charged cell) to 39 s (spin-polarised, charged cell) on 4 vCPUs (Intel Xeon), summing to 3.0 min.", "Its runs, timed or not, include those on the perfect crystal, and any on an element, but not those behind its hull of competing phases."]}}